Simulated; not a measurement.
{"material": "amorphous Y₀.₆Zn₀.₄O₁.₃ on GaN", "family": "amorphous insulators on GaN and silicon carbide", "design": {"channel": "GaN", "host": "Y", "guest": "Zn", "share": 0.4, "nitrogen": 0}, "what": "band alignment of amorphous Y₀.₆Zn₀.₄O₁.₃ on GaN(0001)", "method": "The line-up is the mean of 10 stacks in r²SCAN, and the insulator's edges are the median of 6 vibrating cells in dielectric-dependent PBE0. All were quenched with the learned potential PET-MAD. The channel's edges are HSE06's, with spin–orbit coupling. The code is our DFT code, but for the channel's lattice and spin–orbit shift and the permittivity, which are VASP's. The interfaces are abrupt, with no interlayer. A stack has a gap if r²SCAN gives it over 0.3 eV at its one k-point. The others are averaged in, and the barriers are unsound if they are the majority. The optical permittivity is from r²SCAN in VASP.", "check_against_measurements": {"summary": "Barriers for holes were compared with 18 photoemission values from three groups, mostly of simple oxides on GaN. A change of insulator within one group's values was 0.63 eV off, against 1.03 eV for predicting no change, but among the metal oxides alone it was hardly better than predicting no change. Barriers for electrons failed the same check (1.6 eV off, no better than no change), and oxynitrides, the interface's own dipole and the other properties are unchecked.", "properties": {"barrier for holes": {"bar": "missed, with an error in a change of 0.63 eV, where 0.5 was allowed and predicting no change gives 1.03", "least_change_taken_as_resolved": "0.65 eV"}}, "failed": {"barrier for electrons": "an error in a change of 1.63 eV, against a bar of 0.50 and 1.60 for predicting no change"}}, "known_limit": "Against 12 measured cases on GaN and SiC, ten of this method's conduction edges were within about 0.8 eV, as often high as low. MgO's was about 3 eV too low, and that of an oxide of Al and Ti 1.5 eV too high. So a change in the barrier for electrons between insulators was no better than predicting none.", "caveats": ["By our own rule, a cell is partly crystallised if its cations' strongest Bragg peak is over half a perfect crystal's. Glassy ones have 0.15 to 0.4 of it, and some lie between.", "The hybrid's gaps of these glasses can miss those of real films by about 2 eV either way. Silica's is 9.9 eV against a measured 8.9 (Afanas'ev and Stesmans, 2000), and MgO's barriers on GaN are 2.3 eV for holes and 0.1 for electrons, against a measured 1.2 and 2.8 (Supardan and colleagues, 2019)."], "percent_of_stacks_with_a_gap": 100.0, "channel_gap_ev": 3.154, "values": {"electron_barrier_ev": 0.399, "hole_barrier_ev": 1.215, "insulator_gap_ev": 4.768, "density_g_cm3": 5.097, "optical_permittivity": 3.816}, "standard_errors_of_sampling": {"electron_barrier_ev": 0.129, "hole_barrier_ev": 0.141, "insulator_gap_ev": 0.074, "density_g_cm3": 0.052, "optical_permittivity": 0.042}, "partly_crystallised_but_counted_with_the_rest": {"stacks": "0 of 10", "cells_of_the_glass": "0 of 6"}, "definitions": "The barrier for holes is the channel's valence edge less the insulator's, and that for electrons is the insulator's conduction edge less the channel's. By our own rule, the glass's valence edge passes over one filled level for every 20 anions, which in oxides usually puts it 0.2 to 0.7 eV under the highest, and with nitrogen can put it further. Its conduction edge passes over up to as many empty levels that are spread over fewer than ten atoms.", "run_times": ["r²SCAN and HSE06 on the channel's crystal in our DFT code (4 atoms): 11 s on 16 vCPUs (Intel Xeon).", "melt, quench and vibrations of the glass with PET-MAD, 6 runs (108 atoms): 1,004 to 2,085 s each on 4 vCPUs (AMD EPYC, Intel Xeon).", "r²SCAN relaxation of the glass in our DFT code, 6 runs (108 atoms): 96 to 757 s each on 16 vCPUs (AMD EPYC, Intel Xeon).", "levels of the glass in our DFT code, once with HSE06 and twice with dielectric-dependent PBE0, 6 runs (108 atoms): 250 to 491 s each on 16 vCPUs (AMD EPYC, Intel Xeon).", "melt and quench of the insulator on the channel with PET-MAD, 10 runs (292 atoms): 1,093 to 6,778 s each on 16 vCPUs (AMD EPYC, Intel Xeon).", "r²SCAN relaxation of the stack in our DFT code, 10 runs (382 atoms): 289 to 1,125 s each on 16 vCPUs (AMD EPYC, Intel Xeon)."]}